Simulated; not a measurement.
{"formula": "K2Cu(C2O4)2·4H2O", "space_group": "P2_1/c", "property": "relaxed structure and formation energy", "method": {"name": "r²SCAN+rVV10", "program": "dft", "known_error": "On molecular and organic crystals with hydrogen in our tests, none with a Hubbard U, it put 14 formation energies 0.1 eV per atom below their measured enthalpies, and made volumes 5% too small, on average. Its competing phases and elements may have used any of our builds. Put on one zero, their energies agreed within 0.13 meV per atom in nine of ten, but about one magnetic run in fifty ended in another state."}, "notes": ["A learned potential took the relaxation's first steps, and DFT finished it. No distortion of lower symmetry was looked for, except any that an order of spins or orbitals brings, so the crystal may be unstable against one.", "The hull is built from a list of measured and predicted phases of these elements, in the same method. Most of those were relaxed by a learned potential and then loosely by DFT, which in a few left the potential's cell as it was.", "In our tests the cohesive energies of 22 transition metals missed by 0.4 eV per atom on average, and a compound carries its elements' errors in proportion.", "The formation energy leaves out zero-point energy, which matters with so much hydrogen.", "A label such as H1 counts that element's sites, in the structure's order.", "Our list of phases has no other structure of this formula, so none was compared.", "r²SCAN binds monovalent Cu in oxides too weakly against divalent Cu and the metal, by about 0.1 eV for each Cu atom in our test against measurement. So it makes Cu₂O unstable against CuO and Cu, though the real one is stable.", "Without a U, the gap in r²SCAN+rVV10 of a compound with moments on an open d shell can be several times too narrow.", "r²SCAN+rVV10 can choose the wrong magnetic order, or give one to a crystal that really has none."], "caution": "Some of these results are doubtful; see the notes after them.", "values": {"formation_energy_eV_per_atom": -1.275, "energy_above_hull_meV_per_atom": 51, "cohesive_energy_eV_per_atom": 4.6, "band_gap_eV": 1.9, "gap_is_direct": false, "least_direct_gap_eV": 2.42, "density_g_per_cm3": 2.3, "volume_Å3_per_atom": 10.42, "magnetic_order": "ferromagnetic", "kind_of_order_is_decided_in_this_method": false, "net_moment_μB_per_formula_unit": 1.0, "dimensions_of_bonding": 2, "is_polar": false, "nearest_neighbours_Å": {"H–O": 0.97, "C–O": 1.23, "Cu–O": 1.93, "K–O": 2.72}, "neighbours": {"K": "8 O at 2.72 to 3.01 Å", "Cu": "6 O (2 at 1.93, 2 at 1.94 and 2 at 2.80 Å) [CuO₄ square, angles 85 to 95°]", "H1, H2, H3 and H4": "1 O at 0.97 to 0.98 Å, facing 1 O at 1.77 to 1.99 Å (O–H···O 159 to 175°)", "C1 and C2": "2 O at 1.23 to 1.29 Å (125 to 126° apart) and 1 C at 1.55 Å", "O1": "1 C at 1.23 Å and 3 K (1 at 2.77, 1 at 2.82 and 1 at 2.83 Å)", "O2": "1 C at 1.29 Å and 1 Cu at 1.94 Å (C–O–Cu 113°)", "O3 and O6": "2 H at 0.97 to 0.98 Å (103 to 107° apart) and 2 K at 2.72 to 3.01 Å (K–O–K 78 to 82°)", "O4": "1 C at 1.29 Å and 2 Cu at 1.93 and 2.80 Å", "O5": "1 C at 1.23 Å and 1 K at 2.76 Å"}, "shortest_distances_of_other_pairs_Å": {"Cu–C": 2.7, "K–K": 3.62, "Cu–Cu": 3.62}, "lowest_mixture_of_other_formulas": [{"formula": "KHCO3", "space_group": "P-1", "share_of_atoms": 0.444, "formation_energy_eV_per_atom": -1.664, "structure_is_from": "the Materials Project"}, {"formula": "H2O", "space_group": "R-3", "share_of_atoms": 0.333, "formation_energy_eV_per_atom": -1.067, "structure_is_from": "the Materials Project"}, {"formula": "CO2", "space_group": "Pa-3", "share_of_atoms": 0.167, "formation_energy_eV_per_atom": -1.384, "structure_is_from": "the Materials Project"}, {"formula": "Cu", "share_of_atoms": 0.037}, {"formula": "C", "share_of_atoms": 0.018}], "energy_above_that_mixture_meV_per_atom": 51}, "structure": {"cell": {"a": 3.62, "b": 14.582, "c": 11.067, "beta": 105.61}, "sites": [["K", "4e", 0.2548, 0.1361, 0.5114], ["Cu", "2a", 0, 0, 0], ["H", "4e", 0.1768, 0.7125, 0.3379], ["H", "4e", 0.3562, 0.6814, 0.4723], ["H", "4e", 0.4697, 0.1289, 0.2588], ["H", "4e", 0.4733, 0.7321, 0.2007], ["C", "4e", 0.0558, 0.523, 0.7474], ["C", "4e", 0.2208, 0.0977, 0.8243], ["O", "4e", 0.139, 0.5196, 0.8625], ["O", "4e", 0.1798, 0.0319, 0.1761], ["O", "4e", 0.1913, 0.7289, 0.4242], ["O", "4e", 0.2978, 0.0926, 0.9444], ["O", "4e", 0.3562, 0.1547, 0.7663], ["O", "4e", 0.3477, 0.6722, 0.1902]], "relaxed_in": "r²SCAN+rVV10", "before_relaxation": {"source": "a calculated one from the Materials Project", "space_group": "P2_1/c", "cell": {"a": 3.892, "b": 14.876, "c": 11.413, "beta": 106.51}, "sites": [["K", "4e", 0.2333, 0.1312, 0.5132], ["Cu", "2a", 0, 0, 0], ["H", "4e", 0.1743, 0.7143, 0.3458], ["H", "4e", 0.3764, 0.6889, 0.4783], ["H", "4e", 0.4749, 0.1254, 0.2624], ["H", "4e", 0.4851, 0.7283, 0.2019], ["C", "4e", 0.0589, 0.5252, 0.7447], ["C", "4e", 0.2044, 0.0981, 0.8259], ["O", "4e", 0.1437, 0.5215, 0.8582], ["O", "4e", 0.1761, 0.0289, 0.1756], ["O", "4e", 0.2291, 0.737, 0.4297], ["O", "4e", 0.2788, 0.0935, 0.9439], ["O", "4e", 0.33, 0.1547, 0.7689], ["O", "4e", 0.3563, 0.6704, 0.1898]]}}, "notes_on_the_results": {"notes": ["The lowest orders that were compared lie within 1 meV per magnetic atom of each other, so in this method the crystal would order only below about 10 K, if at all, unless other pairs of spins couple more strongly.", "Through its 6 O, Cu shares edges with 2 Cu. That count leaves out K and C.", "The strongest bonds, judged by their lengths, form layers, and the shortest contact between those is H–O at 1.77 Å. Between atoms other than H it is O–O at 2.73 Å.", "The formation energy is relative to bcc K, fcc Cu, H₂ molecules, graphite and O₂ molecules.", "The relaxed crystal is itself among the listed phases, one from the Materials Project, and the Materials Project or the COD lists a sample in its space group.", "The magnetic order is undecided, since the lowest states are too close to rank with confidence.", "The band gap runs from the top of the valence bands at Γ in the majority spin to the bottom of the conduction bands at Γ in the other. The least direct gap within one spin lies at Γ."]}, "run_times": {"relaxation_and_ground_state": ["The learned potential PET-MAD, first guess at the structure, which DFT may not use (54 atoms): 17 s on 4 vCPUs (Intel Xeon).", "r²SCAN+rVV10 single point (54 atoms, 20 k-points, spin-polarised): 64 s on 4 vCPUs (Intel Xeon 6975P-C).", "r²SCAN+rVV10 relaxation, 2 runs (54 atoms, spin-polarised): 5 s (72 k-points, 2 steps) and 7 s (20 k-points, 10 steps) on one H100 GPU.", "r²SCAN+rVV10 relaxation (54 atoms, 72 k-points, spin-polarised, 2 steps): 32 s on 16 vCPUs (AMD EPYC).", "r²SCAN+rVV10 single point, 15 runs (light settings): from 10 s (54 atoms, 20 k-points) to 53 s (108 atoms, 28 k-points, spin-polarised) on 16 vCPUs (AMD EPYC), summing to 6.4 min.", "r²SCAN+rVV10 relaxation, 2 runs (108 atoms, 12 k-points, spin-polarised): 46 s (2 steps) and 83 s (12 steps) on 16 vCPUs (AMD EPYC).", "r²SCAN+rVV10 single point with band energies (54 atoms, 72 k-points, bands at 55 k-points, spin-polarised): 58 s on 16 vCPUs (AMD EPYC).", "r²SCAN+rVV10 single point with band energies (54 atoms, 72 k-points, bands at 51 k-points, spin-polarised): 5 s on one H100 GPU.", "Together these used 2.8 vCPU-hours and 17 s of an H100."]}}